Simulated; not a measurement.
{"formula": "BeBr2", "space_group": "Ibam", "property": "relaxed structure and ground state", "method": {"name": "r²SCAN0", "program": "dft", "in_general": "The crystal is relaxed with density functional theory in a plane-wave PAW code, using r²SCAN0, a hybrid of r²SCAN with a quarter of exact exchange, with spin. DFT starts from a learned potential's guess (PET-MAD or PET-OMat) where that lies near the starting structure, and from the starting structure too where the guess goes far. A few collinear magnetic orders are tried wherever a moment survives, and the relaxation keeps the starting symmetry unless such an order lowers it. All this is at 0 K, for perfectly ordered crystals, without zero-point energy, spin–orbit coupling, a Hubbard U or long-range dispersion forces. Here r²SCAN relaxes each crystal first and searches its magnetic orders. r²SCAN0 then relaxes it again on a coarser k-mesh, and its energy is corrected to the usual mesh by the change that r²SCAN shows between the two. In HSE06, where we tested it, that leaves an error of about 2 meV per atom in an insulator, and up to 20 in a metal. Where both functionals give a crystal no moments and a gap of over 0.15 eV, and r²SCAN shows that the coarser mesh displaces its structure, that is corrected in the same way."}, "structure": {"cell": {"a": 5.807, "b": 10.826, "c": 5.548}, "sites": [["Be", "4a", 0, 0, 0.25], ["Br", "8j", 0.2051, 0.1104, 0]], "relaxed_in": "r²SCAN0", "starting_structure": "a measured one from the Crystallography Open Database", "before_relaxation": {"space_group": "Ibam", "cell": {"a": 5.569, "b": 10.405, "c": 5.543}, "sites": [["Be", "4a", 0, 0, 0.25], ["Br", "8j", 0.2142, 0.115, 0]]}}, "values": {"volume_Å3_per_atom": 29.06, "density_g_per_cm3": 3.22, "formation_energy_eV_per_atom": -1.229, "band_gap_eV": 7.61, "least_direct_gap_eV": 7.86, "magnetic_order": "none"}, "measured": ["Measured at an unlisted temperature: a = 5.569 Å, b = 10.405 Å and c = 5.543 Å (Zhurnal Neorganicheskoi Khimii 45, 1619, 2000; COD 1526850). The relaxed volume is 8.6% larger. In the measured cell, the relaxed fractional coordinates put every atom within 0.07 Å of its measured place."], "notes_on_the_results": {"notes": ["Relaxed BeBr₂: space group Ibam, 6 atoms in the primitive cell, 29.06 Å³ per atom, 3.22 g/cm³", "Neighbours: Be has 4 Br at 2.18 Å [BeBr₄ tetrahedron, angles 101 to 114°]. Br has 2 Be at 2.18 Å (79° apart). The shortest Be–Be distance is 2.77 Å.", "The strongest bonds, judged by their lengths, form chains, and the shortest contact between those is Br–Br at 4.14 Å.", "Formation energy: −1.229 eV per atom, from hcp Be (space group P6_3/mmc) and solid Br₂ (space group Cmce).", "Magnetism: no moments.", "r²SCAN had relaxed the crystal to 28.71 Å³ per atom.", "Band gap (r²SCAN0): 7.61 eV, indirect, from a point near k = (0.54, 0, 0) to Γ. The least direct gap is 7.86 eV, at Γ. On this structure r²SCAN's gap is 5.98 eV, and its least direct gap is 6.27 eV. Here k is in the reciprocal axes of the conventional cell."]}, "run_times": {"this_calculation": ["r²SCAN single point, 3 runs (6 atoms): from 3 s (16 k-points) to 5 s (240 k-points) on 4 vCPUs (AMD EPYC), summing to 13 s.", "r²SCAN relaxation, 2 runs (6 atoms): 5 s (72 k-points, 6 steps) and 6 s (245 k-points, 2 steps) on 4 vCPUs (AMD EPYC).", "r²SCAN0 relaxation (6 atoms, 16 k-points, 6 steps): 9 s on 16 vCPUs (AMD EPYC).", "r²SCAN single point with band energies, 2 runs (6 atoms, 72 k-points): 5 s (bands at 11 k-points) and 7 s (bands at 76 k-points) on 4 vCPUs (AMD EPYC).", "r²SCAN0 single point with band energies (6 atoms, 32 k-points, bands at 4 k-points): 14 s on 16 vCPUs (Intel Xeon).", "Together these used 8.5 vCPU-minutes."]}}